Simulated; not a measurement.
{"film": "CoAl", "face": "CoAl(110)", "precursor": "CoCl2", "co_reactants": ["Al(CH3)2Cl", "H2"], "about": "A calculated cycle of thermal atomic layer deposition (ALD), in growth on one face of the film itself, so it says nothing of nucleation on another material. Its values are calculated, and use a measurement only where they say so. The precursor and the process may never have been tried, and volatility wasn't calculated. * marks an adsorbed species, (g) a gas and (s) a solid. Formulas show which atoms are joined, and no multiple bonds.", "caveat": "In rev-vdW-DF2's tests of this slab with Cl, CO and an adatom, a finer k-mesh than the energies' moved an energy of adsorption by up to 0.02 eV (0.8%), a wider cell (where the site was the same) by 0.006 eV (0.3%), and more held layers by 0.04 eV (1.9%), where the percentages are of those energies' mean size. The clean slab has no moment in rev-vdW-DF2, but r²SCAN+rVV10 has a magnetic state that is 41 meV an atom lower, which isn't used.", "series": ["Thermal ALD on CoAl(110) with Al(CH3)2Cl and then H2, in which the metal's precursor changes", "Thermal ALD on CoAl(110) from CoCl2, in which the co-reactant changes", "Thermal ALD from CoCl2 and Al(CH3)2Cl and then H2, in which the film or its face changes"], "conditions": "CoCl2 at 10 Pa for 2 s, then Al(CH3)2Cl at 100 Pa for 10 s, then H2 at 100 Pa for 10 s, each followed by 5 s in vacuum. Single CoCl2 units are in equilibrium with larger molecules, which are taken to land as such units with no barrier. Single Al(CH3)2Cl units are in equilibrium with larger molecules, which are taken to land as such units with no barrier.", "method": {"slab": "The slab was cut from the crystal at rev-vdW-DF2's lattice (a = 2.839 Å), and is 6.2 Å thick, with its lowest 50% of atoms held and Al and Co outermost. It's the face that NiAl and RhAl have lowest in rev-vdW-DF2, and its surface energy is 5% above that of CoAl's own lowest, (210), at the middle of the film's range of chemical potentials.", "dft": "Plane-wave PAW DFT in our DFT code. Each adsorbed fragment and each step was calculated alone on a slab about 11 to 14 Å wide. Learned potentials proposed poses and paths, and rev-vdW-DF2 gave the structures and the adsorbates' harmonic vibrations. r²SCAN+rVV10, optB88-vdW and RPBE are single points on those. optB88-vdW is close kin to rev-vdW-DF2, so their agreement shows little. RPBE has no dispersion, and can leave a molecule unbound on those structures, which acts as a false barrier to its landing, so its kinetics means little for bulky precursors. r²SCAN+rVV10 would make this slab a magnet, so for states with a moment it ran without spin, and rev-vdW-DF2's change with spin was added. ", "network": "The steps were listed by rule: the loss of each ligand, the scissions of small fragments, chosen transfers of H and of ligands, and the ways to volatile products. A step outside that list may be faster. A metal complex or silane that any of our cycles doses is taken only in the pose in which it lands, even where a step makes it on the face. Some have a form that is lower by 0.2 to about 2 eV, so such a step can be far too slow. No step here joins C* to C2*, which can matter. The co-reactant by itself runs on all this cycle's steps, which depend on the precursor's ligands, so its own deposit, and whether growth counts as self-limited, can differ greatly between cycles on one face.", "rates": "Harmonic transition-state theory, on the adsorbates' own modes less a saddle's lowest, with those under 50 cm⁻¹ raised to that, and ideal gases with their full entropy. There's no tunnelling, and equivalent paths count once. Diffusion and a molecule's landing in its adsorbed state are assumed to have no barrier. An atom joins or leaves a solid, with no barrier, as a bare adatom. On a flat face a lone one usually lies well above the solid, so the last ligand may leave more easily at a real step or island. A metal atom can also do so with one of the face's O, as at a kink, and in a further run with one halogen. Either can give etching, which may or may not be real. Where DFT's layers of a compound film's own elements, or of Al or Zn, gather into islands, atoms also pass straight between those and the solids, which can speed etching as well as growth, though a step's values are a lone adatom's. Other atoms first have to leave theirs.", "simulation": "Our own mean-field rate equations, with 15 sites a nm² and nothing fitted to measurements, ran from the clean face for up to 100 cycles. Residues can go on building up for thousands, so even a growth that isn't marked as still changing may later fall, or stop. By-products never return, one with a metal, Si or B but no C or H leaves no faster than its vapour pressure in that functional allows (where it isn't also a reactant, and the calculated solids and 100 Pa of O2 can make it up; RPBE's is often many powers of ten above the others', and can give false etching), and the face keeps its structure. In a cycle, residues stay on top and block the face, and a solid that their chemical potentials favour is only noted. The precursor was also run by itself, on the steps that all its cycles on this face share, and once more with its metal's carbides, nitrides, oxides and phosphides free to grow and one atomic layer of the film within reach. Any carbon of its own can also become graphite, with no barrier, in a third such run, and in no other. In those three its own O, and its N except on a nitride, are crowded as its other fragments are. No other solid has a surface of its own, so the model can miss the growth of an oxide that ends a real window. The cycles ended sooner only where they repeated exactly, or were very slow to integrate. Any others are marked as still changing if their deposit varied by over 5% plus 0.005 atoms a nm² in the last 30, unless they swing. A swing's mean can depend on the time steps. The metal and each calculated compound of the film's two elements can grow, with no barrier to nucleation or to mixing, though a bare metal atom reaches a compound only through its pure solid, and one atomic layer of the earlier film can react in each cycle, or in the whole of a reactant's run by itself. Many windows rest on that depth. Bare foreign adatoms that are under 1e-20 a site name no solid, unless the face also holds islands of them, or bare carbon chains.", "crowding": "A fragment's binding weakens as in DFT's layers of it, or of one with the same two or more atoms other than H, and steeply beyond the densest, which a small cell can make too sharp for a large ligand. Any other, and NH3, is raised by the layer's spreading pressure times its van der Waals footprint, and if it's volatile by at most its binding. Any attraction in DFT's layers is left out, unless single atoms gather into islands. A gas with a calculated vapour pressure counts as volatile above 1e-4 Pa, a sharp switch that can itself start or stop the growth. Only this cycle's own layers lend their curves, so another cycle on this face may crowd the same fragment differently. A molecule that may lie on top of the layer takes almost no room, so one that evaporates slowly can pile up past a layer. A metal complex's saddle is raised as its reactants are, and any other by the mean of its two sides. There are no hydrogen bonds between unlike species, so NH3 and H2O are hindered too much. In 5678 of our rev-vdW-DF2 calculations of a fragment or a saddle in a layer of another, made after this rule was chosen, the mean rise was 0.52 eV, and 0.80 eV by this rule, whose mean error was 0.50 eV (77% of the rises' mean size). 40% of those layers were of O, CO, Cl or F, and 75% on pure metals. A full layer can jam, since a step's products need their whole size in it, which can give a false lack of growth. Growth can be very sensitive to those sizes: making one residue 7% smaller cut one cycle's a hundredfold, and giving fragments that differ only in H their own sizes, in place of one, moved some onsets by over 200 K, in several functionals alike. The model also assumes that H crowds only H, that bare metal atoms crowd only each other, that a co-reactant's own O, N, halogen, Si, B, Al or Zn species crowd only each other (but for O beside a halide or oxide precursor), and that all the rest crowd each other. In DFT's layers those groups do crowd each other. The assumption stands in for a real layer's defects and for reactions on top of it, so the groups' amounts can add up to more than a real face holds. One further run has a single group."}, "checks_against_measurements": ["This model missed our pass mark against published processes (70% of each outcome right, and temperatures within 50 K, better than guessing their median and 75% in order). So did an earlier version, whose cases guided its changes. It ran at its own doses, on flat faces, and is fitted to no case, but wasn't built blind to any. Growth counted, self-limited or not, at any temperature that the paper tried, unless one foreign solid stayed favoured. The figures are rev-vdW-DF2's. Its new cases are too few for a pass. Of 6 processes that grew the metal, it grew it in 3, but all of those are just old cases with one more dose. In 6 that grew an oxide or a nitride, it grew no metal, but nothing else either. For 7 precursors, its temperatures of decomposition were a mean 219 K from the published ones (42% of the absolute temperature; +162 K with its sign), or 120 K (23%; +40 K) if their carbon can become graphite, against 85 K for guessing their median. Many of the published ones are only upper bounds, and one is disputed. On the old cases, which are no test of the changes, it grew the metal in 19 of the 24 that did (RPBE in 4, and rev-vdW-DF2 in 2 if every adsorbate crowds every other), and wrongly in 3 of the 11 that didn't. It was off by 78 K (16%; +58 K) in 18 lowest reported temperatures of growth, against 47 K for guessing, and by 267 K (50%; +255 K) in 8 of decomposition, or 126 K (24%; +37 K) with graphite, against 86 K. Temperatures outside 50 to 650 °C count as those ends, and without graphite 9 of the 15 precursors didn't decompose below 650 °C. Most of the processes that grew the metal burn the ligands of Ru, Rh or Ir, and none confirms the model's growth from a chloride, or of a silicide or an aluminide.", "Against the tabulated enthalpies of 26 whole reactions of 12 precursors (halides, carbonyls and RuO₄), for each molecule of precursor, the mean absolute error was 1.57 eV (47% of the mean size) in rev-vdW-DF2, 1.59 (47%) in r²SCAN+rVV10, 1.94 (57%) in optB88-vdW and 1.76 (52%) in RPBE. Every one was too far uphill in every method, so the methods' spread doesn't show this error. VASP repeated three of them in all but RPBE, and was a further 0.05 to 0.36 eV uphill (2% to 13% of the error). In rev-vdW-DF2, 93 differences between them of over 0.3 eV (5.1 on average) were 15% off, and 95% had the right sign. So rev-vdW-DF2 missed our pass mark (0.5 eV and 15%). For 3 that burn two precursors' ligands, the mean absolute error was 5.53 eV (8.9% of the mean size) in rev-vdW-DF2, 4.46 (7.1%) in r²SCAN+rVV10, 5.67 (9.1%) in optB88-vdW and 4.88 (7.8%) in RPBE. So rev-vdW-DF2 missed our pass mark (the same).", "Against 15 barriers of small molecules on Ru, Rh, Ir and NiAl, derived from measurements (three are those of functionals that match molecular beams, one of them RPBE), the mean absolute error was 0.41 eV (46% of the mean size) in rev-vdW-DF2, 0.50 (55%) in r²SCAN+rVV10, 0.35 (39%) in optB88-vdW and 0.16 (18%) in RPBE. On average rev-vdW-DF2 put the 7 from the gas 0.56 eV (77%) too low, the 5 splittings on the surface 0.29 eV (31%) too low and the 3 recombinations 0.28 eV (22%) too high. In rev-vdW-DF2, 29 differences between them of over 0.2 eV (0.87 on average) were 58% off, and 86% had the right sign. So rev-vdW-DF2 missed our pass mark (0.2 eV and 25%, with differences under 50% off and 85% right in sign). RPBE met it. Trends between faces are barely tested. No measured case had a halogen, a precursor or a large ligand, or was on Mo or a silicide.", "Against 9 binding energies of H, O and small molecules on Ru, Rh and Ir, derived from measurements, the mean absolute error was 0.33 eV (29% of the mean size) in rev-vdW-DF2, 0.49 (43%) in r²SCAN+rVV10, 0.33 (29%) in optB88-vdW and 0.29 (25%) in RPBE. In rev-vdW-DF2, all of them were too strong. RPBE's error is mostly that of NH₃ and two alkanes, which it binds too weakly or not at all. In rev-vdW-DF2, 7 differences between them of over 0.2 eV (0.61 on average) were 25% off, and 100% had the right sign. So rev-vdW-DF2 missed our pass mark (0.2 eV and 25%, with differences under 50% off and 85% right in sign). Trends between faces are barely tested. No measured case had a halogen, a precursor or a large ligand, or was on Mo or a compound."], "this_network": {"fragments": 45, "steps": {"with a saddle": 60, "with no saddle on their lowest proposed path": 8, "with an estimated top": 3, "dropped, since a fragment of theirs falls apart by itself": 1}, "layers": 11}, "how_steps_are_given": "Each functional's list is the reaction energy and the barrier (electronic, in eV), and log10 of the rate constant per second at 200, 300 and 400 °C. All are for the bare face, and count from reactants that lie apart, so crowding changes them. A rate is the constant times each reactant's coverage, and a landing's is for one site at its dose's pressure. The bonds and the prefactor are rev-vdW-DF2's, and the prefactor goes with the electronic barrier at 300 °C. The lists of fastest steps rank only scissions, chosen transfers and desorption, and not additions or most other reverse steps, which may be faster.", "cycle": {"simulation": "rev-vdW-DF2's at 225 °C", "outcome": "self-limited growth; a dose converts or removes nearly all of the main solid within reach, so the amounts may depend on that assumed depth", "its last cycle's balance for each Co atom, to two figures, without traces but with side reactions, which an endless supply of gas can make huge": "2.7 Al(CH3)2Cl(g) + 0.45 [CoCl2]2(g) + 0.098 CoCl2(g) → CoAl(s) + 0.59 Al(CH3)Cl2(g) + 1.2 AlCl3(g) + 0.45 C2H4(g) + 2 C2H2(g) + 4.5 H2(g)", "doubt": "For its gases to leave at 225 °C, the model's crowding has to weaken their binding: C2H2's by at least 1.2 eV. On a real face they may stay, or react in another way.", "route": "One closed route along that cycle's net flows, for one unit of CoAl. Others run beside it, so its net reaction needn't be the balance. On balance this route takes up no H2.", "net": {"reaction": "5/2 Al(CH3)2Cl(g) + 1/2 [CoCl2]2(g) → CoAl(s) + 3/2 AlCl3(g) + 5/2 C2H2(g) + 5 H2(g)", "electronic energy, and free energy at 200, 300 and 400 °C with each gas at 1 bar, in eV": {"rev-vdW-DF2": [4.46, 0.58, -0.03, -0.64], "r²SCAN+rVV10": [5.76, 1.88, 1.27, 0.66], "optB88-vdW": [4.57, 0.69, 0.08, -0.54], "RPBE": [4.86, 0.98, 0.38]}, "by_other_methods": {"about": "Enthalpy at 298 K, partly from measurement. The gases and the solid's free atoms are in each method, in Gaussians, with rev-vdW-DF2's vibrations. The atoms condense by their elements' measured enthalpies of sublimation (CRC Handbook, 2000), and a compound forms from its elements in rev-vdW-DF2. It has no spin–orbit coupling, whose lowering of a heavy atom would put deposition further downhill. No rate or simulation uses it. Against the tabulated enthalpies of 12 reductions of gaseous halides and oxides by H₂, the mean absolute error was 0.46 eV (20% of the mean size) in ωB97M-V, 0.55 (23%) in ωB97M(2) and 0.35 (15%) in CCSD(T). So ωB97M-V missed our pass mark (0.5 eV and 15%). On the 26 reactions by which the slabs' methods were checked, the mean absolute error was 0.72 eV (21% of the mean size) in ωB97M-V, 0.85 (25%) in ωB97M(2) and 0.32 (9.4%) in CCSD(T). On the 3 that burn ligands, the mean absolute error was 1.68 eV (2.7% of the mean size) in ωB97M-V, 1.68 (2.7%) in ωB97M(2) and 0.32 (2.1%) in CCSD(T) (on the 1 that gave a value). No scored case had Rh or Ir. The double hybrid ωB97M(2) can break down on Ni and Co complexes: it gives 4.0 eV for Ni(CO)4 → Ni + 4 CO, over twice CCSD(T)'s 1.9. No scored case had Co.", "enthalpy_at_25_°C_eV": {"ωB97M-V": 4.39, "ωB97M(2)": 4.33}}}, "doses": [{"dose": "CoCl2", "sum": "2/3 CoAl(s) + 1/2 [CoCl2]2(g) → 5/3 Co(s) + 2/3 AlCl3(g)", "steps": [{"step": "[CoCl2]2(g) → 2 CoCl2*", "times": "1/2", "rev-vdW-DF2": [-4.54, 0.0, 3.7, 3.6, 3.3], "r²SCAN+rVV10": [-3.42, 0.0, 3.7, 3.5, 2.7], "optB88-vdW": [-4.41, 0.0, 3.7, 3.6, 3.1], "RPBE": [-2.47, 0.0, 3.1, 1.4, 0.1]}, {"step": "CoCl2* → CoCl* + Cl*", "note": "Its lowest proposed path had no saddle. Any further barrier is the height of a pose on that path over the lowest one.", "rev-vdW-DF2": [-0.54, 0.06, 13.0, 13.1, 13.1], "r²SCAN+rVV10": [11.3, 11.8, 12.2], "optB88-vdW": [-0.54, 0.02, 13.0, 13.1, 13.1], "RPBE": [-0.81, 0.0, 13.0, 13.1, 13.1], "log10_prefactor": 13.6}, {"step": "CoCl* → Co* + Cl*", "rev-vdW-DF2": [-0.03, 0.44, 7.5, 8.4, 8.9], "r²SCAN+rVV10": [-0.05, 0.41, 7.9, 8.6, 9.2], "optB88-vdW": [0.03, 0.47, 7.2, 8.1, 8.7], "RPBE": [0.27, 0.76, 4.2, 5.6, 6.6], "bonds_at_the_saddle": "Co–Cl 2.59 Å", "log10_prefactor": 12.2}, {"step": "Co* → Co(s)", "note": "r²SCAN+rVV10's energy is left out, since the adatom's borrowed change with spin wouldn't cancel against the solid's own. That functional's simulation still uses it.", "reaction_energy_eV": {"rev-vdW-DF2": -0.96, "optB88-vdW": -0.91, "RPBE": -0.7}}, {"step": "CoAl(s) → Co(s) + Al*", "times": "2/3", "reaction_energy_eV": {"rev-vdW-DF2": 0.65, "r²SCAN+rVV10": 0.53, "optB88-vdW": 0.62, "RPBE": 0.77}}, {"step": "Al* + Cl* → AlCl*", "times": "2/3", "rev-vdW-DF2": [-0.5, 0.47, 8.1, 9.0, 9.6], "r²SCAN+rVV10": [-0.5, 0.58, 6.9, 8.0, 8.8], "optB88-vdW": [-0.57, 8.6, 9.4, 9.9], "RPBE": [-0.92, 0.36, 9.2, 9.9, 10.4], "bonds_at_the_saddle": "Al–Cl 2.60 Å", "log10_prefactor": 13.1}, {"step": "AlCl* + Cl* → AlCl2*", "times": "2/3", "rev-vdW-DF2": [0.33, 0.52, 7.3, 8.3, 9.0], "r²SCAN+rVV10": [0.38, 0.6, 6.4, 7.6, 8.3], "optB88-vdW": [0.27, 0.48, 7.8, 8.7, 9.3], "RPBE": [0.45, 8.1, 8.9, 9.5], "bonds_at_the_saddle": "Al–Cl 2.54 Å", "log10_prefactor": 12.9}, {"step": "AlCl2* + Cl* → AlCl3*, with no saddle by assumption", "times": "2/3", "note": "Many starts of AlCl3* fell apart as they relaxed on the learned potential PET-MAD, so the simulation lets it split and rejoin with no saddle, beside any path that has one. DFT didn't test that.", "reaction_energy_eV": {"rev-vdW-DF2": 0.4, "r²SCAN+rVV10": 0.63, "optB88-vdW": 0.3, "RPBE": 0.29}}, {"step": "AlCl3* → AlCl3(g)", "times": "2/3", "rev-vdW-DF2": [1.95, 1.95, -3.9, -0.4, 2.0], "r²SCAN+rVV10": [2.07, 2.07, -5.1, -1.5, 1.1], "optB88-vdW": [1.96, 1.96, -4.0, -0.5, 1.9], "RPBE": [0.97, 0.97, 6.6, 8.2, 9.3], "log10_prefactor": 16.7}]}, {"dose": "Al(CH3)2Cl", "sum": "5/3 Co(s) + 5/2 Al(CH3)2Cl(g) → 5/3 CoAl(s) + 5/6 AlCl3(g) + 5/2 C2H2(g) + 5 H2(g)", "steps": [{"step": "Al(CH3)2Cl(g) → Al(CH3)2Cl*", "times": "5/2", "rev-vdW-DF2": [-1.55, 0.0, 4.7, 4.9, 4.8], "r²SCAN+rVV10": [-1.72, 0.0, 4.0, 4.8, 4.8], "optB88-vdW": [-1.54, 0.0, 4.5, 4.9, 4.8], "RPBE": [-0.54, 0.0, 4.9, 4.9, 4.4]}, {"step": "Al(CH3)2Cl* → Al(CH3)Cl* + CH3*", "times": "5/2", "rev-vdW-DF2": [-0.6, 9.9, 10.2, 10.5], "r²SCAN+rVV10": [-0.85, 0.09, 11.2, 11.3, 11.4], "optB88-vdW": [-0.47, 0.26, 9.4, 9.8, 10.1], "RPBE": [-0.5, 0.33, 8.6, 9.2, 9.6], "bonds_at_the_saddle": "Al–C 2.27 Å", "log10_prefactor": 12.1}, {"step": "Al(CH3)Cl* → AlCl* + CH3*", "times": "5/2", "rev-vdW-DF2": [-0.28, 0.31, 8.3, 8.8, 9.2], "r²SCAN+rVV10": [-0.37, 0.29, 8.5, 9.0, 9.3], "optB88-vdW": [-0.17, 0.36, 7.7, 8.4, 8.8], "RPBE": [-0.16, 0.37, 7.6, 8.3, 8.7], "bonds_at_the_saddle": "Al–C 2.29 Å", "log10_prefactor": 11.5}, {"step": "AlCl* → Al* + Cl*", "times": "5/3", "rev-vdW-DF2": [0.5, 0.98, 2.1, 3.9, 5.1], "r²SCAN+rVV10": [0.5, 1.08, 0.9, 2.9, 4.3], "optB88-vdW": [0.57, 1.0, 1.8, 3.7, 5.0], "RPBE": [0.92, 1.28, -1.2, 1.2, 2.8], "bonds_at_the_saddle": "Al–Cl 2.60 Å", "log10_prefactor": 12.4}, {"step": "AlCl* + Cl* → AlCl2*", "times": "5/6", "values": "as above"}, {"step": "AlCl2* + Cl* → AlCl3*, with no saddle by assumption", "times": "5/6", "values": "as above"}, {"step": "AlCl3* → AlCl3(g)", "times": "5/6", "values": "as above"}, {"step": "CH3* → CH2* + H*", "times": "5", "rev-vdW-DF2": [-0.11, 0.39, 9.9, 10.5, 10.9], "r²SCAN+rVV10": [-0.19, 0.43, 9.5, 10.2, 10.6], "optB88-vdW": [-0.01, 0.43, 9.4, 10.1, 10.6], "RPBE": [-0.02, 0.44, 9.4, 10.1, 10.5], "bonds_at_the_saddle": "C–H 1.72 Å", "log10_prefactor": 13.9}, {"step": "CH2* → CH* + H*", "times": "5", "rev-vdW-DF2": [-0.65, 0.05, 12.9, 12.9, 12.9], "r²SCAN+rVV10": [-0.65, 0.06, 12.8, 12.8, 12.9], "optB88-vdW": [-0.65, 0.06, 12.7, 12.8, 12.8], "RPBE": [-0.62, 0.06, 12.8, 12.8, 12.9], "bonds_at_the_saddle": "C–H 1.50 Å", "log10_prefactor": 13.3}, {"step": "Co(s) + Al* → CoAl(s)", "times": "5/3", "reaction_energy_eV": {"rev-vdW-DF2": -0.65, "r²SCAN+rVV10": -0.53, "optB88-vdW": -0.62, "RPBE": -0.77}}, {"step": "2 CH* → C2H2*", "times": "5/2", "rev-vdW-DF2": [-0.31, 1.3, -1.4, 1.1, 2.8], "r²SCAN+rVV10": [-0.37, 1.34, -1.8, 0.7, 2.5], "optB88-vdW": [-0.34, 1.24, -0.7, 1.6, 3.3], "RPBE": [-0.26, 1.37, -2.1, 0.5, 2.3], "bonds_at_the_saddle": "C–C 2.11 Å", "log10_prefactor": 12.5}, {"step": "C2H2* → C2H2(g)", "times": "5/2", "rev-vdW-DF2": [3.06, 3.06, -15.0, -9.4, -5.5], "r²SCAN+rVV10": [3.48, 3.48, -19.4, -13.1, -8.6], "optB88-vdW": [2.9, 2.9, -13.3, -8.0, -4.3], "RPBE": [2.31, 2.31, -7.0, -2.8, 0.1], "log10_prefactor": 17.5}, {"step": "2 H* → H2*, with no saddle by assumption", "times": "5", "note": "Many starts of H2* fell apart as they relaxed on the learned potential PET-MAD, so the simulation lets it split and rejoin with no saddle, beside any path that has one. DFT didn't test that.", "reaction_energy_eV": {"rev-vdW-DF2": 1.43, "r²SCAN+rVV10": 1.67, "optB88-vdW": 1.3, "RPBE": 1.2}}, {"step": "H2* → H2(g)", "times": "5", "rev-vdW-DF2": [0.04, 0.04, 11.6, 11.5, 11.4], "r²SCAN+rVV10": [0.04, 0.04, 11.7, 11.6, 11.5], "optB88-vdW": [0.05, 0.05, 11.5, 11.4, 11.3], "RPBE": [0.0, 0.0, 12.1, 11.9, 11.8], "log10_prefactor": 11.9}]}]}, "competing_reactions": {"fastest_steps_of_each_reactant_and_ligand": {"CoCl2*": [{"step": "CoCl2* → CoCl* + Cl*", "values": "as above"}, {"step": "CoCl2* + Al* → AlCl* + CoCl*", "note": "Its top is the highest of several saddles.", "rev-vdW-DF2": [-1.04, 0.05, 12.3, 12.4, 12.4], "r²SCAN+rVV10": [0.11, 11.6, 11.8, 12.0], "optB88-vdW": [-1.12, 0.02, 12.5, 12.6, 12.6], "RPBE": [-1.73, 0.0, 13.0, 13.1, 13.1], "bonds_at_the_saddle": "Co–Cl 2.16 Å, Cl–Al 3.11 Å", "log10_prefactor": 12.8}, {"step": "Al(CH3)2Cl* + CoCl2* → Al(CH3)2Cl2* + CoCl*", "note": "Its top isn't a converged saddle, but is held where a learned potential's was.", "rev-vdW-DF2": [-0.66, 0.25, 9.6, 10.0, 10.4], "r²SCAN+rVV10": [-0.6, 0.4, 8.0, 8.7, 9.3], "optB88-vdW": [-0.63, 0.21, 10.1, 10.4, 10.7], "RPBE": [-0.79, 0.2, 10.2, 10.5, 10.8], "log10_prefactor": 12.2}, {"step": "CoCl2* → CoCl2(g)", "rev-vdW-DF2": [3.05, 3.05, -14.4, -8.9, -5.1], "r²SCAN+rVV10": [2.42, 2.42, -7.7, -3.4, -0.4], "optB88-vdW": [2.95, 2.95, -13.3, -8.0, -4.3], "RPBE": [1.76, 1.76, -0.7, 2.4, 4.6], "log10_prefactor": 17.9}], "Al(CH3)2Cl*": [{"step": "Al(CH3)2Cl* → Al(CH3)2* + Cl*", "note": "Its lowest proposed path had no saddle. Any further barrier is the height of a pose on that path over the lowest one.", "rev-vdW-DF2": [-0.2, 0.0, 13.0, 13.1, 13.1], "r²SCAN+rVV10": [-0.26, 0.0, 13.0, 13.1, 13.1], "optB88-vdW": [-0.14, 0.0, 13.0, 13.1, 13.1], "RPBE": [-0.19, 0.0, 13.0, 13.1, 13.1], "log10_prefactor": 13.1}, {"step": "Al(CH3)2Cl* → Al(CH3)Cl* + CH3*", "values": "as above"}, {"step": "Al(CH3)2Cl* + CoCl2* → Al(CH3)2Cl2* + CoCl*", "values": "as above"}, {"step": "Al(CH3)2Cl* → Al(CH3)2Cl(g)", "rev-vdW-DF2": [1.55, 1.55, 1.4, 4.2, 6.0], "r²SCAN+rVV10": [1.72, 1.72, -0.3, 2.7, 4.8], "optB88-vdW": [1.54, 1.54, 1.6, 4.3, 6.1], "RPBE": [0.54, 0.54, 12.2, 13.1, 13.1], "log10_prefactor": 17.8}], "H2*": [{"step": "H2* → H2(g)", "values": "as above"}, {"step": "H2* → 2 H*", "rev-vdW-DF2": [-1.43, 0.07, 10.5, 10.5, 10.6], "r²SCAN+rVV10": [-1.67, 0.01, 11.1, 11.1, 11.1], "optB88-vdW": [-1.3, 0.08, 10.3, 10.4, 10.5], "RPBE": [-1.2, 0.15, 9.6, 9.8, 10.0], "bonds_at_the_saddle": "H–H 0.76 Å", "log10_prefactor": 11.1}, {"step": "H2* + Cl* → HCl* + H*", "note": "Its top isn't a converged saddle, but is held where a learned potential's was.", "rev-vdW-DF2": [0.59, -3.0, -0.7, 0.8], "r²SCAN+rVV10": [0.64, 1.32, -2.9, -0.7, 0.9], "optB88-vdW": [0.64, 1.42, -3.9, -1.5, 0.2], "RPBE": [1.45, -4.2, -1.8, 0.0], "log10_prefactor": 11.0}], "CH3*": [{"step": "CH3* → CH2* + H*", "values": "as above"}, {"step": "CH3* → CH3(g)", "rev-vdW-DF2": [2.3, 2.3, -7.2, -3.0, -0.2], "r²SCAN+rVV10": [2.32, 2.32, -7.3, -3.2, -0.3], "optB88-vdW": [2.18, 2.18, -5.8, -1.9, 0.8], "RPBE": [1.69, 1.69, -0.7, 2.3, 4.4], "log10_prefactor": 17.2}]}, "the_precursor_alone": {"about": "One dose and purge of the precursor on the clean face at 400 °C, in rev-vdW-DF2's simulation.", "gases_given_off_less_taken_up_per_nm2": {"CoCl2(g)": -19, "Cl2(g)": 12, "AlCl3(g)": 7.5, "[CoCl2]2(g)": -4.4}, "left_on_each_nm2": {"Cl*": 8.8, "Co*": 0.31}, "doubt": "For its gases to leave at 400 °C, the model's crowding has to weaken their binding: Cl2's by at least 2.5 eV. On a real face they may stay, or react in another way.", "one_of_its_routes": "CoCl2(g) → Co(s) + Cl2(g)", "steps": [{"step": "CoCl2(g) → CoCl2*", "rev-vdW-DF2": [-3.05, 0.0, 1.3, 2.7, 3.5], "r²SCAN+rVV10": [-2.42, 0.0, 2.1, 3.2, 3.7], "optB88-vdW": [-2.95, 0.0, 1.7, 3.0, 3.6], "RPBE": [-1.76, 0.0, 3.7, 3.8, 3.8]}, {"step": "CoCl2* → CoCl* + Cl*", "values": "as above"}, {"step": "CoCl* → Co* + Cl*", "values": "as above"}, {"step": "2 Cl* → Cl2(g)", "note": "No minimum was found for Cl2*, whose pieces stand for it.", "rev-vdW-DF2": [4.8, 4.8, -34.6, -25.8, -19.7], "r²SCAN+rVV10": [5.37, 5.37, -40.6, -30.8, -23.9], "optB88-vdW": [4.77, 4.77, -34.2, -25.5, -19.4], "RPBE": [3.88, 3.88, -24.8, -17.8, -12.8], "log10_prefactor": 16.4}, {"step": "Co* → Co(s)", "values": "as above"}]}, "by_thermodynamics": {"about": "Each reactant's most favourable overall reaction by itself or with the film, whatever its rate, among the calculated solids and this network's gases, by rev-vdW-DF2's free energy at 300 °C.", "CoCl2": {"reaction": "4/3 CoAl(s) + [CoCl2]2(g) → 4/3 AlCl3(s) + 10/3 Co(s)", "electronic energy, and free energy at 200, 300 and 400 °C with each gas at 1 bar, in eV": {"rev-vdW-DF2": [-5.51, -4.16, -3.89, -3.63], "r²SCAN+rVV10": [-5.02, -3.66, -3.4, -3.13], "optB88-vdW": [-5.7, -4.35, -4.08, -3.82], "RPBE": [-3.3, -1.94, -1.68, -1.41]}, "agreement": "The functionals agree on the sign at 300 °C, where they differ by up to 2.40 eV, or 74% of its mean size."}, "Al(CH3)2Cl": {"reaction": "Al(CH3)2Cl(g) → 1/6 Al4C3(s) + 1/3 AlCl3(s) + 3/2 CH4(g)", "electronic energy, and free energy at 200, 300 and 400 °C with each gas at 1 bar, in eV": {"rev-vdW-DF2": [-1.28, -1.12, -1.09, -1.06], "r²SCAN+rVV10": [-1.42, -1.27, -1.24, -1.2], "optB88-vdW": [-1.3, -1.15, -1.12, -1.08], "RPBE": [-0.7, -0.54, -0.51, -0.48]}, "agreement": "The functionals agree on the sign at 300 °C, where they differ by up to 0.73 eV, or 74% of its mean size."}, "H2": "none"}, "decomposition_in_the_gas": {"method": "Single points in Gaussian bases in our DFT code, on PBE0-D3(BJ) structures, for the single steps that a search with the learned potential OrbMol-v2 found likeliest. Saddles have transition-state theory's rates, and bonds that break without one a ceiling, from rejoining at every collision. The rates are for 10 Pa of the vapour in 100 Pa of N2, and are forward ones alone, so less is lost where the products rejoin. Surfaces, chains and routes of several steps aren't counted, and can be far faster. Against 5 measured rates of silanes' and aluminium alkyls' eliminations at high pressure, the rates were off by a mean factor of 18.1 in ωB97M-V, 19.8 in PBE0-D3(BJ) and 86.0 in r²SCAN-D4. As free-energy barriers, in ωB97M-V, 8 differences between them of over 0.2 eV (0.68 on average) were 29% off, and 100% had the right sign. So ωB97M-V missed our pass mark (tenfold, with differences under 50% off and 85% right in sign). No transition metal's rate was checked, nor the slowing at low pressure. These rates aren't in the simulation.", "CoCl2": {"fastest_at_400_°C": "CoCl2 → CoCl + Cl", "doubts": ["The splitting of Co2Cl4 isn't counted as decomposition. In ωB97M-V, under 0.1% of the formula units in 10 Pa are single CoCl2 at 100 °C, and 99.2% at 400 °C. The total lacks their reactions with each other, and the oligomers' own channels."], "log10 of a ceiling on the calculated channels' forward rate per second at 200, 300 and 400 °C": {"ωB97M-V": [-34.8, -26.1, -20.5], "PBE0-D3(BJ)": [-35.9, -26.8, -21.1], "r²SCAN-D4": [-36.8, -27.6, -21.7], "ωB97M(2)": [-34.3, -25.6, -20.1], "CCSD(T)": [-36.7, -27.6, -21.9]}}, "Al(CH3)2Cl": {"fastest_at_400_°C": "Al(CH3)2Cl → Al(CH3)Cl + CH3", "doubts": ["Some of these results are doubtful; see the notes after them."], "log10 of a ceiling on the calculated channels' forward rate per second at 200, 300 and 400 °C": {"ωB97M-V": [-21.8, -14.8, -9.9], "PBE0-D3(BJ)": [-19.4, -12.7, -8.2], "r²SCAN-D4": [-18.0, -11.5, -7.2], "ωB97M(2)": [-21.3, -14.4, -9.6], "CCSD(T)": [-20.6, -13.8, -9.1]}, "notes_on_the_results": {"doubts": ["The splitting of Al2(CH3)4Cl2 isn't counted as decomposition. In ωB97M-V, 0.942% of the formula units in 10 Pa are single Al(CH3)2Cl at 100 °C, and 100% at 400 °C. The total lacks their reactions with each other, and the oligomers' own channels."]}}, "H2": {"fastest_at_400_°C": "H2 → 2 H", "log10 of a ceiling on the calculated channels' forward rate per second at 200, 300 and 400 °C": {"ωB97M-V": [-39.8, -31.6, -25.8], "PBE0-D3(BJ)": [-38.0, -30.1, -24.5], "r²SCAN-D4": [-39.4, -31.3, -25.6], "ωB97M(2)": [-39.8, -31.6, -25.8], "CCSD(T)": [-40.2, -31.9, -26.1]}}}}, "simulated_growth": {"about": "Simulated every 25 °C. Growth is the metal's atoms a nm² in the last cycle, and counts from 0.15. It's unlimited, as in chemical vapour deposition, if it's over 30 or if a dose of the precursor by itself still deposits over a quarter as much after 200 to 1,900 s of it, on the shared steps, which lack any traps or routes that this cycle's add. That deposit may then still be changing, by tenfold or more. What one reactant deposits otherwise is named at about that share, and etching is a net loss of the metal. Such rates assume an endless supply of gas. Self-limited growth needn't be saturated, since the cycle may clear the residues that stop a reactant by itself. A window is where growth is self-limited, the metal's share of the deposit is within 9 at.% of the film's, the precursor doesn't go on depositing with its residues, and no foreign solid is named. One is named only if it's favoured at the end of every dose (in unlimited growth, of the precursor's), among the elements and the incomplete set of compounds, nearly all binary, that were calculated. The face also has to hold over one atom a nm² of each of its foreign elements, even if only in whole ligands, so a solid may be favoured within a window too. Of several, the one that gains most for each of its atoms is named, though another may be more stable. Where the cycles swing, and no solid passes that test in all of them, one that passes it in over half of them is named. All four functionals put every checked deposition from a halide, a carbonyl or RuO4 too far uphill, by about half of its enthalpy's mean size, so a lack of growth, or etching, may be false even where they agree.", "doubt": "For this halide the functionals may err downhill. rev-vdW-DF2's enthalpy of 1/2 [CoCl2]2(g) → Co(s) + Cl2(g) at 25 °C is 0.99 eV, 40% under ωB97M-V's 1.66 (which uses the metal's measured sublimation), and optB88-vdW's is near it. So their growth, above all by the precursor alone, may be false or begin too cold. Any metal from the precursor by itself grows at this compound face's rates, though it would soon cover the face, so such growth may be false. In rev-vdW-DF2 CoCl2's dose is over 10,000 times its vapour pressure at 50 to 225 °C, so it would probably just condense there. The model doesn't let it, so any growth there may be false. Growth counts as self-limited at 650 °C in RPBE, though it's unlimited at a lower temperature. Only thresholds tell the two apart, so it may still rise in step with the dose. At 125 to 150 °C in r²SCAN+rVV10 the cycles don't settle, but swing, and their mean is given. Such swings need the model's uniform layer, and may not be real. In rev-vdW-DF2 at 175 to 400 °C a dose converts or removes nearly all of the main solid in the one layer within reach, so with a deeper reach it might go on. Whether rev-vdW-DF2 has a window rests on which adsorbates are assumed to crowd each other.", "rev-vdW-DF2": {"outcomes": {"50 to 75 °C": "self-limited growth, off the film's composition", "100 to 125 °C": "self-limited growth, off the film's composition, with solid C favoured", "150 °C": "self-limited growth, off the film's composition", "175 °C": "self-limited growth, off the film's composition; a dose converts or removes nearly all of the main solid within reach, so the amounts may depend on that assumed depth", "200 to 225 °C": "self-limited growth; a dose converts or removes nearly all of the main solid within reach, so the amounts may depend on that assumed depth", "250 °C": "self-limited growth, with solid C favoured; a dose converts or removes nearly all of the main solid within reach, so the amounts may depend on that assumed depth", "275 to 300 °C": "unlimited growth, with solid C favoured; a dose converts or removes nearly all of the main solid within reach, so the amounts may depend on that assumed depth", "325 to 650 °C": "unlimited growth; a dose converts or removes nearly all of the main solid within reach, so the amounts may depend on that assumed depth"}, "°C": [100, 150, 200, 250, 300, 350, 400], "Co in a cycle": [7.2, 14, 25, 30, 36, 44, 54], "Al in a cycle": [0, 0.78, 25, 30, 36, 44, 54], "Co from the precursor alone": [0, 0, 0, 0.029, 0.38, 12]}, "r²SCAN+rVV10": {"°C": [100, 150, 200, 250, 300, 350, 400], "Co in a cycle": [11, 20, 31, 42, 42], "Al in a cycle": [0, 0.75, 20, 31, 42, 43], "Co from the precursor alone": [0, 0, 0, 0, 0, 0, 0], "still_changing_in_the_last_cycle": "100 °C", "earlier_cycles_that_did_grow_where_the_last_doesn't,_if_ten_or_more": {"50 °C": 29}, "where_the_layer_swings_from_cycle_to_cycle_so_that_the_last_ones'_mean_is_given": "125 to 150 °C", "at_100_°C_where_the_cycles_give_no_growth": {"most_limiting_step": "None was found within a few cycles, but making C2H2* + H* → CH2CH* ten times faster both ways helps later. Over the last 20 of 200 more cycles the mean growth is 0.27 with that haste, and 0.064 without. No other step was followed so long."}}, "optB88-vdW": {"outcomes": {"50 °C": "self-limited growth, off the film's composition", "75 to 100 °C": "self-limited growth, off the film's composition, with solid C favoured", "125 to 150 °C": "self-limited growth, off the film's composition", "175 °C": "self-limited growth; a dose converts or removes nearly all of the main solid within reach, so the amounts may depend on that assumed depth", "200 to 250 °C": "self-limited growth, with solid C favoured; a dose converts or removes nearly all of the main solid within reach, so the amounts may depend on that assumed depth", "275 °C": "unlimited growth, with solid C favoured; a dose converts or removes nearly all of the main solid within reach, so the amounts may depend on that assumed depth", "300 to 650 °C": "unlimited growth; a dose converts or removes nearly all of the main solid within reach, so the amounts may depend on that assumed depth"}, "°C": [100, 150, 200, 250, 300, 350, 400], "Co in a cycle": [9.8, 14, 24, 27, 34, 37, 40], "Al in a cycle": [0.025, 1.4, 24, 27, 34, 37, 40], "Co from the precursor alone": [0, 0, 0, 0.0066, 0.065, 0.35, 1.1]}, "RPBE": {"outcomes": {"50 to 150 °C": "self-limited growth, off the film's composition, with solid C favoured", "175 to 200 °C": "self-limited growth, off the film's composition", "225 °C": "self-limited growth, off the film's composition; a dose converts or removes nearly all of the main solid within reach, so the amounts may depend on that assumed depth", "250 to 350 °C": "self-limited growth; a dose converts or removes nearly all of the main solid within reach, so the amounts may depend on that assumed depth", "375 to 625 °C": "unlimited growth; a dose converts or removes nearly all of the main solid within reach, so the amounts may depend on that assumed depth", "650 °C": "self-limited growth; a dose converts or removes nearly all of the main solid within reach, so the amounts may depend on that assumed depth"}, "°C": [100, 150, 200, 250, 300, 350, 400], "Co in a cycle": [6.7, 8.1, 9.4, 20, 24, 29, 34], "Al in a cycle": [0, 1.3, 20, 24, 29, 34], "Co from the precursor alone": [-0.088, 0, 0, 0, 0, 0, 0]}, "rev-vdW-DF2, if every adsorbate crowds every other": {"50 °C": "no growth of CoAl, with solid AlCl3 favoured", "75 to 100 °C": "no growth of CoAl", "125 °C": "no growth of CoAl, with solid CoCl2 favoured", "150 to 175 °C": "self-limited growth, off the film's composition", "200 to 225 °C": "no growth of CoAl", "250 to 300 °C": "self-limited growth, off the film's composition", "325 to 350 °C": "self-limited growth, off the film's composition; a dose converts or removes nearly all of the main solid within reach, so the amounts may depend on that assumed depth", "375 to 450 °C": "unlimited growth, off the film's composition; a dose converts or removes nearly all of the main solid within reach, so the amounts may depend on that assumed depth", "475 °C": "unlimited growth, off the film's composition", "500 to 625 °C": "unlimited growth, off the film's composition; a dose converts or removes nearly all of the main solid within reach, so the amounts may depend on that assumed depth", "650 °C": "unlimited growth, off the film's composition"}, "rev-vdW-DF2, if a metal atom can join or leave the film with one halogen, as at a kink": {"50 to 150 °C": "self-limited growth, off the film's composition", "175 °C": "self-limited growth, off the film's composition; a dose converts or removes nearly all of the main solid within reach, so the amounts may depend on that assumed depth", "200 to 225 °C": "self-limited growth; a dose converts or removes nearly all of the main solid within reach, so the amounts may depend on that assumed depth", "250 °C": "self-limited growth, with solid C favoured; a dose converts or removes nearly all of the main solid within reach, so the amounts may depend on that assumed depth", "275 to 300 °C": "unlimited growth, with solid C favoured; a dose converts or removes nearly all of the main solid within reach, so the amounts may depend on that assumed depth", "325 to 650 °C": "unlimited growth; a dose converts or removes nearly all of the main solid within reach, so the amounts may depend on that assumed depth"}}, "one_simulated_cycle": {"about": "Cycle 5 of rev-vdW-DF2's simulation at 225 °C, on each nm². Only the largest amounts are given.", "doses": [{"dose": "CoCl2", "gases_given_off_less_taken_up": {"AlCl3(g)": 16, "[CoCl2]2(g)": -12, "C2H2(g)": 3.9, "CoCl2(g)": -2.6, "Cl2(g)": 0.0052}, "left_after_its_purge": {"Cl*": 8.2, "AlCl3*": 2.0, "C2*": 0.44, "Co*": 0.059}, "change_in_solids": {"Co(s)": 34, "CoAl(s)": -7.5}}, {"dose": "Al(CH3)2Cl", "gases_given_off_less_taken_up": {"H2(g)": 120, "Al(CH3)2Cl(g)": -74, "C2H2(g)": 51, "AlCl3(g)": 16, "Al(CH3)Cl2(g)": 16, "C2H4(g)": 10, "[Al(CH3)2Cl]2(g)": -0.79}, "left_after_its_purge": {"AlCl*": 7.9, "C2H2*": 2.8, "CHC*": 2.5, "Al*": 2.4, "H*": 1.7, "C2*": 0.67}, "change_in_solids": {"CoAl(s)": 34, "Co(s)": -34}}, {"dose": "H2", "gases_given_off_less_taken_up": {"H2(g)": -2.4, "C2H4(g)": 1.6, "CH4(g)": 0.072}, "left_after_its_purge": {"AlCl*": 7.8, "Al*": 2.4, "C2H2*": 2.0, "H*": 1.9, "CHC*": 1.9, "C2*": 0.43}, "change_in_solids": {}}]}, "simulated_window_up_to_400_°C": {"rev-vdW-DF2": "200 to 225 °C", "r²SCAN+rVV10": "250 to 275 °C", "optB88-vdW": "175 °C", "RPBE": "250 to 350 °C", "agreement": "All have one, but no temperature is in all of them.", "rev-vdW-DF2, if every adsorbate crowds every other": "none", "rev-vdW-DF2, if a metal atom can join or leave the film with one halogen, as at a kink": "200 to 225 °C", "caveat": "Within rev-vdW-DF2's window, a long dose of the precursor by itself favours solid CoCl2. So it would condense at this pressure.", "solids_within_a_cycle": "At 225 °C rev-vdW-DF2 favours solid CoCl2 after CoCl2, by 0.06 eV an atom; and C after Al(CH3)2Cl, by 1.42 eV an atom; and C after H2, by 0.05 eV an atom. The model keeps such atoms on top, for another dose to remove, so a real film may be less pure, or that solid.", "self-limited growth, without the window's other conditions": {"rev-vdW-DF2": "50 to 250 °C", "r²SCAN+rVV10": "125 to 275 °C", "optB88-vdW": "50 to 250 °C", "RPBE": "50 to 350 °C"}}}